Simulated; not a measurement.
{"step": "CH3NH2* → CH2NH2* + H*", "face": "β-Mo₂N(001)", "about": "Part of a network of reactions for the thermal atomic layer deposition of Mo2N on itself. The slab was cut from the crystal at rev-vdW-DF2's lattice (a = 4.244, c = 7.987 Å), and is 10.3 Å thick, with its lowest 67% of atoms held and Mo and N outermost. In rev-vdW-DF2 it had the lowest surface energy of 12 endings with the film's own formula, of 8 low-index faces that aren't polar, each in its smallest cell. In rev-vdW-DF2's tests of this slab with Cl, CO and an adatom, a finer k-mesh than the energies' moved an energy of adsorption by up to 0.03 eV (1.3%), a wider cell (where the site was the same) by 0.01 eV (0.4%), and more held layers by 0.01 eV (0.6%), where the percentages are of those energies' mean size. In rev-vdW-DF2 3.5% of the bulk crystal's phonon modes are imaginary, down to 125i cm⁻¹, so it may distort, though this slab didn't. By that functional's static energies this ending would take up more N wherever the film is stable, so a lone fragment here binds to a face that would probably be partly covered. Vibrations are taken on a rigid slab, so by the reduced mass the stretch of a bond to one of its N, other than H's, can be a quarter or more too low. The film is taken to be this form of the crystal, though it may grow in another, or be amorphous.", "method": "Plane-wave PAW DFT in our DFT code. rev-vdW-DF2 made the structures and vibrations, from starts that learned potentials proposed, and r²SCAN+rVV10, optB88-vdW and RPBE are single points on those structures. optB88-vdW is close kin to rev-vdW-DF2, so their agreement shows little, and RPBE has no dispersion, so it binds large fragments too weakly. A star marks what is adsorbed. Each fragment is alone in its cell on a clean face, where a film that grows is crowded and rough. Energies are electronic, with no zero-point energy unless they say so. The slab is Mo72N36, with its lowest 72 atoms held, in a cell of 1.08 nm² by 27.5 Å, with a dipole correction. Its k-mesh is 2×2 shifted for structures and 3×3 shifted for energies, which are extrapolated from a Gaussian smearing of 0.2 eV. Each energy had a search for lower electronic states. rev-vdW-DF2's also tested for a magnet, and the other methods have spin only where it found one. Wavenumbers are with the slab held still, so by the reduced mass the stretch of a bond to one of its atoms is too low, by up to about half where that atom is much the lighter. Reactants and products are each at their lowest found, and apart, from runs that aren't among those timed here. Free molecules and solids were relaxed in rev-vdW-DF2 too, in cells and meshes of their own, and each method has one cutoff for them and the slab. Atoms count as bonded within 1.22 times the sum of their covalent radii plus 0.1 Å, and hollows of different stacking aren't told apart.", "search": "The learned potential PET-MAD began 18 scans and 40 guesses with the bonds half made, and refined the lowest, which it also tried at 24 other places. Another learned potential climbed from 32 copies of the lowest tops. DFT tried 3 of the lowest paths, and a lower one may exist. Moves between sites and conformers are taken to be faster than the step. One calculator jumped between all these structures, which is the likely cause of any warning on its trajectory's energy.", "known_errors": ["Against 15 barriers of small molecules on Ru, Rh, Ir and NiAl, derived from measurements (three are those of functionals that match molecular beams, one of them RPBE), the mean absolute error was 0.41 eV (46% of the mean size) in rev-vdW-DF2, 0.50 (55%) in r²SCAN+rVV10, 0.35 (39%) in optB88-vdW and 0.16 (18%) in RPBE. On average rev-vdW-DF2 put the 7 from the gas 0.56 eV (77%) too low, the 5 splittings on the surface 0.29 eV (31%) too low and the 3 recombinations 0.28 eV (22%) too high. In rev-vdW-DF2, 29 differences between them of over 0.2 eV (0.87 on average) were 58% off, and 86% had the right sign. So rev-vdW-DF2 missed our pass mark (0.2 eV and 25%, with differences under 50% off and 85% right in sign). RPBE met it. Trends between faces are barely tested. No measured case had a halogen, a precursor or a large ligand, or was on Mo or a silicide.", "A random 162 steps were searched again on PET-MAD alone, about three times as hard and from another seed. In rev-vdW-DF2 its top was over 0.1 eV lower (about 14% of a typical barrier) in 24, and that much higher in 11. Only 10 of the lower ones were converged saddles that lead to the products, and those were at most 0.5 eV lower.", "As a test of the program alone, VASP made r²SCAN+rVV10 single points on the same structures for 1099 steps of smaller fragments without spin. Its barriers differed from our DFT code's by a mean 0.004 eV (0.6% of their mean size), and by at most 0.03."], "outcome": "The top is a saddle that was converged on DFT's forces, with a negative curvature along its mode. DFT relaxations from its two sides gave the structures before and after it. Those could stop at 0.05 eV/Å, so either may be a shelf and no true minimum.", "top_above_the_reactants_eV": {"rev-vdW-DF2": 0.83, "r²SCAN+rVV10": 0.86, "optB88-vdW": 0.91, "RPBE": 1.08, "range": "0.25 eV, 27% of their mean size (0.08 eV without RPBE)"}, "top_above_the_free_molecule_eV": {"rev-vdW-DF2": -0.65, "r²SCAN+rVV10": -0.71, "optB88-vdW": -0.6, "RPBE": 0.33, "range": "1.04 eV, 182% of their mean size (0.11 eV without RPBE)", "signs": "differ, but only by RPBE's"}, "reaction_energy_eV": {"rev-vdW-DF2": -0.09, "r²SCAN+rVV10": -0.1, "optB88-vdW": -0.01, "RPBE": 0.17, "range": "0.27 eV, of values near zero (0.09 eV without RPBE)", "signs": "differ, but only by RPBE's"}, "rates": {"about": "By transition-state theory, at kT/h over the highest in free energy of the top and the two sides, with no tunnelling, diffusion or count of equivalent paths. Where two fragments meet, a constant is per site, and is to be multiplied by both coverages. The adsorbate's atoms vibrate harmonically on a rigid slab, with imaginary modes and those under 50 cm⁻¹ raised to that, which understates the entropy of what is loosely bound.", "°C": [200, 300, 400], "forward": {"rev-vdW-DF2_zero_point_change_to_the_top_eV": -0.17, "rev-vdW-DF2_prefactor_over_the_top_at_300_°C_per_s": "7.8e+11", "log10_rate_constant_per_s": {"rev-vdW-DF2": [4.9, 6.1, 7.0], "r²SCAN+rVV10": [4.5, 5.8, 6.7], "optB88-vdW": [3.9, 5.3, 6.3], "RPBE": [2.2, 3.9, 5.1], "range": [2.7, 2.2, 1.9], "range_without_RPBE": [1.0, 0.8, 0.7]}}, "backward": {"rev-vdW-DF2_zero_point_change_to_the_top_eV": 0.04, "rev-vdW-DF2_prefactor_over_the_top_at_300_°C_per_s": "3.3e+12", "log10_rate_constant_per_s": {"rev-vdW-DF2": [2.4, 4.1, 5.4], "r²SCAN+rVV10": [1.9, 3.7, 5.0], "optB88-vdW": [2.3, 4.1, 5.3], "RPBE": [2.4, 4.2, 5.4], "range": [0.5, 0.5, 0.4], "range_without_RPBE": [0.5, 0.4, 0.4]}}, "from_the_gas": {"about": "Of an ideal gas that is trapped at every collision, and then either leaves or takes this step, on 15 sites a nm².", "collisions_per_site_and_s_at_10_Pa": [14000.0, 13000.0, 12000.0], "log10_chance_per_collision": {"rev-vdW-DF2": [0.0, 0.0, -0.1], "r²SCAN+rVV10": [0.0, 0.0, 0.0], "optB88-vdW": [0.0, 0.0, -0.2], "RPBE": [-7.6, -7.1, -6.6], "range": [7.6, 7.1, 6.6], "range_without_RPBE": [0.0, 0.0, 0.2]}}}, "in_rev-vdW-DF2": {"apart": {"CH3NH2*": "N to 1 Mo", "CH2NH2*": "C to 1 Mo; N to 1 Mo", "H*": "H to 4 Mo"}, "along_the_path": {"before": {"eV_against_the_top_on_the_structures_mesh": -0.83, "parting_C1–H4_Å": 1.1, "bonded": "N to 1 Mo"}, "top": {"eV_against_the_top_on_the_structures_mesh": 0.0, "parting_C1–H4_Å": 1.49, "bonded": "C to 1 Mo; H to 2 Mo; N to 1 Mo"}, "after": {"eV_against_the_top_on_the_structures_mesh": -0.77, "parting_C1–H4_Å": 2.6, "bonded": "C to 1 Mo; H to 5 Mo; N to 1 Mo"}}, "at_the_top": {"bonds_to_the_slab_Å": {"C1–Mo(s)": [2.41], "H4–Mo(s)": [1.85, 2.16], "N5–Mo(s)": [2.28]}, "own_bonds_Å": {"C1–H2": 1.1, "C1–H3": 1.1, "C1–N5": 1.49, "N5–H6": 1.02, "N5–H7": 1.03}, "bader_charge_e": -0.29, "bader_charges_e": {"C1": 0.07, "H2": 0.04, "H3": 0.02, "H4": -0.12, "N5": -1.02, "H6": 0.37, "H7": 0.36}, "work_function_eV": {"clean": 4.15, "with_it": 3.54}, "d_band_centre_of_the_bonded_atoms_when_clean_eV": -0.32, "largest_move_of_a_slab_atom_Å": 0.12, "wavenumbers_cm-1": "1017i 135 184 210 343 417 534 710 870 938 983 1024 1142 1253 1394 1499 1554 2949 3002 3322 3401", "structure_Å": "C1 0.00 0.00 1.99; H2 -1.04 -0.32 2.14; H3 0.60 -0.41 2.82; H4 1.06 -0.22 0.97; N5 0.05 1.49 1.94; H6 -0.64 1.90 2.59; H7 0.97 1.83 2.23; Mo(s) -0.17 -0.80 -0.27; Mo(s) 2.73 -0.82 -0.26; Mo(s) -0.23 2.12 -0.23"}}, "notes": ["No barrier was sought between the gas and its adsorbed state."], "doubts": ["Some of these results are doubtful; see the notes after them."], "notes_on_the_results": {"doubts": ["CH2NH2* had the program's warning on its electronic state: density in vacuum."]}, "run_times": ["a search for a fragment's poses with the learned potential PET-MAD (115 atoms): 300 s on 16 vCPUs (Intel Xeon).", "a search for a step's saddles with the learned potential PET-MAD (115 atoms): 1,612 s on 16 vCPUs (AMD EPYC).", "rev-vdW-DF2 search for a saddle and its ends in our DFT code, with the learned potential PET-MAD choosing the steps (115 atoms): 2,572 s on 16 vCPUs (Intel Xeon).", "rev-vdW-DF2 relaxation of a slab in our DFT code (108 atoms): 56 s on 16 vCPUs (AMD EPYC).", "rev-vdW-DF2 single point on a slab in our DFT code, with a search for lower electronic states, 3 runs (108 to 115 atoms): 31 to 1,487 s each on 16 vCPUs (AMD EPYC, Intel Xeon).", "r²SCAN+rVV10 single point on a slab in our DFT code, with a search for lower electronic states, 2 runs (108 to 115 atoms): 227 to 307 s each on 16 vCPUs (AMD EPYC).", "optB88-vdW single point on a slab in our DFT code, with a search for lower electronic states, 2 runs (108 to 115 atoms): 95 to 229 s each on 16 vCPUs (Intel Xeon).", "RPBE single point on a slab in our DFT code, with a search for lower electronic states, 2 runs (108 to 115 atoms): 75 to 122 s each on 16 vCPUs (AMD EPYC, Intel Xeon).", "searches for saddles and their ends with a learned potential, and not DFT (115 atoms): 29 s on one shared H100.", "rev-vdW-DF2 force constants of an adsorbate by finite differences in our DFT code, 2 runs (115 atoms): 573 to 1,058 s each on 16 vCPUs (AMD EPYC, Intel Xeon)."]}